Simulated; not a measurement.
{"formula": "HfZrO4", "space_group": "P2_1/c", "property": "surface energy and band edges", "of": {"face": "(0 1 0)", "termination": "2 O, with HfZr at 0.94 Å beneath it as cut"}, "method": {"name": "r²SCAN on a slab, with HSE06 for the band edges that are marked so", "program": "dft", "known_error": "In our tests on ten faces, ionisation energies were on average 0.4 eV off in HSE06 and 0.8 in r²SCAN, and up to 1.1 and 1.7 too low (MgO), and seven faces' affinities 0.3 and 0.4 eV off on average, and up to 0.9 and 1.2; the surface energy is untested."}, "notes": ["The cut breaks 6.4 Hf–O (2.09 Å) and 6.4 Zr–O (2.10 Å) bonds per nm², for the two new faces together.", "The slab is bare and stoichiometric. A learned potential (PET-OMat) chose its cut and starting positions, from which r²SCAN relaxed it, with its middle held. A reconstruction may have been missed.", "The values leave out spin–orbit coupling.", "The remaining notes are on the crystal's structure and ground state.", "The gap in r²SCAN is typically 20 to 30% too narrow, by our tests."], "caution": "Some of these results are doubtful; see the notes after them.", "values": {"surface_energy_J_per_m2": 1.41, "ionisation_energy_eV": 7.85, "electron_affinity_eV": 3.57, "ionisation_energy_hse06_eV": 8.61, "electron_affinity_hse06_eV": 3.24, "gap_at_face_eV": 4.28, "tensile_surface_stress_averaged_over_directions_N_per_m": 0.7, "outer_atoms_move_out_from_slab_middle_A": {"O": 0.03}}, "structure": {"cell": {"a": 5.834, "b": 4.853, "c": 5.833, "beta": 112.55}, "sites": [["Hf", "2a", 0, 0, 0], ["Zr", "2d", 0.5, 0, 0.5], ["O", "4e", 0.151, 0.1963, 0.3452], ["O", "4e", 0.3456, 0.6929, 0.6507]], "relaxed_in": "r²SCAN", "starting_structure": "a calculated one from the Materials Project", "slab": {"atoms": 60, "thickness_A": 24.3, "surface_cell": {"a": 5.83, "b": 5.83, "gamma": 67.5}}}, "ground_state": {"method": "r²SCAN", "program": "dft", "energy_above_hull_meV_per_atom": 52, "magnetic_order": "none"}, "notes_on_the_results": {"notes": ["Those differ slightly, which adds to the error of any difference between the runs, and can by itself fail a check.", "The remaining notes are on the crystal's structure and ground state.", "Another structure of this formula, one from the Materials Project in space group I4_1md, lies 14 meV per atom below the crystal."]}, "run_times": {"this_property": ["The learned potential PET-OMat, first guess at the structure, which DFT may not use (12 atoms): 9 s on 4 vCPUs (AMD EPYC).", "The learned potential PET-OMat, screening and relaxations of candidate slabs, 3 runs (at most 128 atoms): from 63 s (1 face) to 6.1 min (13 faces) on 16 vCPUs, summing to 8.8 min.", "r²SCAN relaxation in a fixed cell, 2 runs (36 atoms, 9 k-points, cell with vacuum): 32 s (5 steps) and 50 s (8 steps) on 4 vCPUs (AMD EPYC).", "r²SCAN relaxation in a fixed cell (60 atoms, 9 k-points, cell with vacuum, 8 steps): 25 s on 16 vCPUs (AMD EPYC).", "r²SCAN single point, 6 runs: from 6 s (12 atoms, 100 k-points) to 44 s (36 atoms, 16 k-points, cell with vacuum) on 4 vCPUs, summing to 2.0 min.", "r²SCAN single point (60 atoms, 12 k-points, cell with vacuum): 3 s on one H100 GPU.", "r²SCAN single point with band energies, 3 runs (cell with vacuum): from 37 s (36 atoms, 20 k-points, bands at 28 k-points) to 77 s (60 atoms, 16 k-points, bands at 38 k-points) on 16 vCPUs (AMD EPYC), summing to 2.8 min.", "HSE06 single point with band energies (12 atoms, 36 k-points, bands at 2 k-points): 16 s on 16 vCPUs (AMD EPYC).", "r²SCAN single point with band energies, 2 runs (12 atoms, bands at 1 k-point): 4 s (36 k-points) and 4 s (75 k-points) on 4 vCPUs (AMD EPYC).", "HSE06 single point (36 atoms, 4 k-points, cell with vacuum): 4.4 min on 16 vCPUs (AMD EPYC).", "r²SCAN single point, 3 runs (cell with vacuum): from 17 s (36 atoms, 20 k-points) to 33 s (60 atoms, 16 k-points) on 16 vCPUs (AMD EPYC), summing to 68 s.", "r²SCAN single point, 3 runs (cell with vacuum): from 19 s (24 atoms, 9 k-points) to 34 s (36 atoms, 9 k-points) on 4 vCPUs (AMD EPYC), summing to 78 s.", "r²SCAN relaxation in a fixed cell, 3 runs (cell with vacuum): from 13 s (24 atoms, 12 k-points, 5 steps) to 34 s (60 atoms, 9 k-points, 6 steps) on 16 vCPUs (AMD EPYC), summing to 70 s.", "HSE06 single point, 2 runs (9 k-points, cell with vacuum): 31 s (24 atoms) and 52 s (36 atoms) on 16 vCPUs (AMD EPYC).", "Together these used 5.8 vCPU-hours and 3 s of an H100.", "These runs were for 3 cuts of its faces together."]}}